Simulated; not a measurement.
{"formula": "MgCdTeSe", "space_group": "R3m", "property": "point defect", "of": {"defect": "Al on Mg's site"}, "method": {"name": "r²SCAN+rVV10 supercell at one k-point, searched from several starting structures in PBEsol, corrected for its size, and set against HSE06's band edges", "program": "VASP 6.6.1, with our DFT code for the band edges and the permittivity, and pydefect 0.10.1 for the correction"}, "notes": ["Charges from +1 to −1 were calculated, in a supercell of 48 atoms whose images lie 11.7 Å apart. There, at one mean-value k-point, away from Γ, VASP relaxed eleven defect structures with PBEsol, and then, with r²SCAN+rVV10, the best at each charge that the defect held. A relaxation stops, often at its first step in the second functional, once it is predicted to gain under 4 meV more in the first or 8 meV in the second, and that gain is counted. One that runs out of steps may have up to 50 meV left. The size correction (after Kumagai and Oba) uses a static permittivity of 8.5.", "Only the nearest neighbours are listed, so longer bonds may be left out.", "The remaining notes are on the crystal's structure and ground state.", "The gap in r²SCAN+rVV10 is typically 20 to 30% too narrow, by our tests.", "With spin–orbit coupling a gap in r²SCAN+rVV10 is usually too narrow, so it needn't be nearer the real one than the gap without."], "caution": "Some of these results are doubtful; see the notes after them.", "values": {"host_band_gap_eV": 1.83, "stable_charges": [1, 0], "further_charges_may_be_stable": true, "transition_levels": [{"charges": "+1/0", "above_valence_band_eV": null, "below_conduction_band_eV": null}], "formation_energy_with_fermi_level_at_valence_band_top_eV": {"+1": -0.62, "0": null, "-1": 3.17}, "formation_energy_with_fermi_level_in_mid_gap_eV": 0.3, "growth_for_these_energies": {"favours_the_defect": "most", "chemical_potentials_from_elements_at_0_K_eV": {"Al": 0.0, "Mg": -1.24}, "in_equilibrium_with": ["the phases into which the crystal would decompose, in its place", "elemental Al", "solid MgSe from the Materials Project", "solid MgAl₂Se₄ (structure by analogy)"]}, "unpaired_electrons": {"+1": 0, "0": 1}}, "structure": {"cell": {"a": 4.409, "c": 21.656}, "sites": [["Mg", "3a", 0, 0, 0], ["Cd", "3a", 0, 0, 0.4864], ["Te", "3a", 0, 0, 0.8709], ["Se", "3a", 0, 0, 0.364]], "relaxed_in": "r²SCAN+rVV10", "starting_structure": "a calculated one from the Alexandria database"}, "ground_state": {"method": "r²SCAN+rVV10", "program": "our DFT code", "energy_above_hull_meV_per_atom": 72, "magnetic_order": "none"}, "notes_on_the_results": {"notes": ["Aligned by the mean electrostatic potential, HSE06's valence-band top lies 0.24 eV below r²SCAN+rVV10's, and its conduction-band bottom 0.10 eV above r²SCAN+rVV10's, whose gap is 1.48 eV with the supercell's settings. These values leave out spin–orbit coupling, which narrows the ground state's gap by 0.26 eV. Unless it is said below, a deep level stays put while those edges move, so its depth changes by that edge's shift.", "It isn't known whether the defect can turn negative.", "At a charge of +1, it has 3 Se at 2.47 Å and 1 Te at 2.64 Å, where Mg had 3 Se at 2.63 Å and 1 Te at 2.80 Å. At a charge of 0 the defect has the localised electron. 30% of its orbital is on one Al, with 44% in all on three Se nearby. The Al's 3 bonds to Se, of 2.47 Å, lengthen by 0.17 Å, and its bond to Te, of 2.64 Å, lengthens by 0.13 Å. The Al moves 0.22 Å relative to those neighbours.", "At a charge of −1 it or the atoms near it can rearrange, but the best such structure that was found misses being stable by 0.27 eV where it comes nearest: it has 3 Se at 2.83 to 2.89 Å and 1 Te at 3.07 Å, where Mg had 3 Se at 2.63 Å and 1 Te at 2.80 Å, and lies 0.7 Å off the site.", "These energies put the crystal 72 meV per atom above its competing phases of other formulas, so it is taken as level with them, which narrows the chemical potentials' range or fixes them.", "These further numbers aren't settled. The distortion that traps the electron costs 0.73 eV, so that its light would peak at 0.96 eV.", "At a charge of 0 the electron is loosely trapped. In our tests such ones came out up to 1.1 eV deeper than in HSE06, so that charge's energy and levels aren't settled.", "These numbers aren't settled, and are only for information. With the Fermi level at the valence-band top, the formation energy came out at 1.07 eV at a charge of 0. A localised carrier's energy is from an orbital of the distorted cell without it, and moves with its band edge from r²SCAN to HSE06. Counted from the valence-band top, the runs put the level (+1/0) at 1.69 eV.", "With the Fermi level less than 0.62 eV above the valence-band top its energy is below zero, so it would form until it had pushed the Fermi level back. No growth is in equilibrium with so unstable a crystal. Its own atoms' chemical potentials are on average 0.07 eV higher than those that are used, and one element's may be many times that, which would shift the formation energies, but not the levels."], "on_the_method": {"known_error": "Twenty donors' levels were 0.15 eV from measured ones on average, but the seven deeper than 0.1 eV were 0.4 off and the worst 1.4; formation energies were 0.5 eV off for Schottky and Frenkel pairs, nearly all in halides, and a like calculation of neutral oxygen vacancies was 0.8 eV off."}}, "run_times": {"this_property": ["Our DFT code, r²SCAN single point, 2 runs (4 atoms): 7 s (108 k-points) and 10 s (338 k-points) on 4 vCPUs (AMD EPYC).", "Our DFT code, r²SCAN single point with band energies, 2 runs (4 atoms, 108 k-points): 6 s (bands at 3 k-points) and 11 s (bands at 68 k-points) on 4 vCPUs (AMD EPYC).", "Our DFT code, HSE06 single point (4 atoms, 108 k-points): 18 s on 16 vCPUs (AMD EPYC).", "Our DFT code, r²SCAN single point with band energies (4 atoms, 196 k-points, bands at 4 k-points): 11 s on 4 vCPUs (Intel Xeon Platinum 8124M).", "Our DFT code, r²SCAN DFPT Γ-point phonons, permittivity and Born charges with their ground state (4 atoms, 108 k-points, 256-point k-mesh for the density and further k-points of its own for the field's response): 78 s on 4 vCPUs (Intel Xeon 6975P-C).", "pydefect, finite-size charge corrections, 13 runs: 1 to 2 s each on 4 vCPUs, summing to 25 s.", "Its runs, timed or not, include those on the perfect crystal, and any on an element, but not those behind its hull of competing phases."]}}